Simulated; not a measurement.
{"formula": "Ba8CuAg2", "space_group": "C2/m", "property": "electric field gradients and quadrupole couplings", "method": {"name": "r²SCAN", "program": "dft", "known_error": "In our tests on 74 crystals, 83 quadrupole couplings of various elements lay typically 10% from the measured ones, and within 25% four times in five, though small ones can be far off."}, "notes": ["The gradients are for atoms at rest. Vzz is the tensor's principal value of largest size. A coupling is the size of eQVzz/h, for the isotope's tabulated quadrupole moment Q (Stone, IAEA, INDC(NDS)-0833, 2021). A site's number counts its element's sites in the structure's order."], "caution": "Some of these results are doubtful; see the notes after them.", "values": {"sites": {"Ba1": {"Vzz_1e21_V_per_m2": -7.86, "asymmetry": 0.62, "isotope": "137Ba", "quadrupole_coupling_size_MHz": 44.9, "highest_NQR_line_MHz": 23.9}, "Ba2": {"Vzz_1e21_V_per_m2": -5.05, "asymmetry": 0.48, "isotope": "137Ba", "quadrupole_coupling_size_MHz": 28.8, "highest_NQR_line_MHz": 14.9}, "Ba3": {"Vzz_1e21_V_per_m2": -1.48, "asymmetry": 0.49, "isotope": "137Ba", "quadrupole_coupling_size_MHz": 8.46, "highest_NQR_line_MHz": 4.4}, "Ba4": {"Vzz_1e21_V_per_m2": -3.52, "asymmetry": 0.26, "isotope": "137Ba", "quadrupole_coupling_size_MHz": 20.1, "highest_NQR_line_MHz": 10.2}, "Cu": {"Vzz_1e21_V_per_m2": -0.46, "asymmetry": 0.32, "Vzz_axis": "at 57° to its shortest bond (to Ba)", "isotope": "63Cu", "quadrupole_coupling_size_MHz": 2.45, "highest_NQR_line_MHz": 1.24}, "Ag": {"Vzz_1e21_V_per_m2": 0.51, "asymmetry": 0.61}}}, "structure": {"cell": {"a": 21.591, "b": 5.761, "c": 8.009, "beta": 101.43}, "sites": [["Ba", "4i", 0.085, 0, 0.412], ["Ba", "4i", 0.1595, 0, 0.9703], ["Ba", "4i", 0.2857, 0, 0.6671], ["Ba", "4i", 0.4606, 0, 0.1934], ["Cu", "2a", 0, 0, 0], ["Ag", "4i", 0.3038, 0, 0.2549]], "relaxed_in": "r²SCAN", "starting_structure": "a calculated one from the Alexandria database"}, "ground_state": {"method": "r²SCAN", "program": "dft", "energy_above_hull_meV_per_atom": 72, "magnetic_order": "none"}, "notes_on_the_results": {"notes": ["By Löwdin's projections, Cu's d orbitals hold 9.78 electrons, and dxy + dx²−y² − (dxz + dyz)/2 − dz² is 0.00, with z along the axis of Vzz. These counts move charge from anions to cations, so they compare only between sites with like neighbours, and to about 0.03 electron. A positive imbalance makes Vzz more positive, but uneven p orbitals, which aren't counted, often outweigh it.", "At Ba1, Ba2, Ba3, Ba4 and Ag, a coarser mesh of k-points may change the gradient by up to a quarter, or by 0.04 × 10²¹ V/m² where it is small.", "The remaining notes are on the crystal's structure and ground state.", "No moments are counted, by the atomic spheres and the net moment, but the run that gives the ground state's energy is spin-polarised, which the real crystal may not be. Its spin density's absolute value adds up to 0.21 μB per atom. Other results here may be for a state without spin."]}, "run_times": {"this_property": ["r²SCAN single point with electric field gradients, 2 runs (11 atoms): 17 s (200 k-points) and 25 s (392 k-points) on 16 vCPUs (AMD EPYC).", "r²SCAN single point, 2 runs (11 atoms, 200 k-points, spin-polarised): 6.3 to 9.9 min each on 16 vCPUs.", "Together these used 4.5 vCPU-hours."]}}